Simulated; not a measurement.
{"formula": "Ba3S4I2", "space_group": "C2/c", "property": "surface energy and band edges", "of": {"face": "(1 1 -1)", "terminations": ["half a plane of I, with I at 0.50 Å and S at 0.85 Å beneath it as cut", "half a plane of I, with Ba at 0.92 Å beneath it as cut"]}, "method": {"name": "r²SCAN+rVV10 on a slab", "program": "dft"}, "notes": ["The cut leaves half of one plane on each side, and a face that ends in a whole plane can have very different values.", "The cut breaks 6.7 Ba–I (3.52 to 3.88 Å) and 6.2 Ba–S (3.12 to 3.29 Å) bonds per nm², for the two new faces together.", "The slab's two sides differ, so its energy and stress are their means, and any pair of numbers is in the order of the terminations.", "The slab is bare and stoichiometric. A learned potential (PET-OMat) chose its cut.", "The values leave out spin–orbit coupling.", "The remaining notes are on the crystal's structure and ground state.", "The gap in r²SCAN+rVV10 is typically 20 to 30% too narrow, by our tests."], "caution": "Some of these results are doubtful; see the notes after them.", "structure": {"cell": {"a": 14.568, "b": 10.126, "c": 8.216, "beta": 101.91}, "sites": [["Ba", "4e", 0, 0.1776, 0.25], ["Ba", "8f", 0.1725, 0.4114, 0.7408], ["S", "8f", 0.0335, 0.4078, 0.9959], ["S", "8f", 0.2014, 0.2901, 0.4001], ["I", "8f", 0.1328, 0.0983, 0.9239]], "relaxed_in": "r²SCAN+rVV10", "starting_structure": "a calculated one from the Open Quantum Materials Database", "slab": {"atoms": 108, "thickness_A": 18.4, "surface_cell": {"a": 11.02, "b": 17.74, "gamma": 98.9}}}, "values": {"mean_surface_energy_J_per_m2": null, "ionisation_energy_eV": null, "electron_affinity_eV": null}, "ground_state": {"method": "r²SCAN+rVV10", "program": "dft", "energy_above_hull_meV_per_atom": 0, "magnetic_order": "none"}, "notes_on_the_results": {"notes": ["As cut, the slab has an electric field inside, from a polar cut or from charge that passes between its sides, and it wasn't relaxed. Another termination of this face needn't have one. Such a field tilts a slab's levels, and makes its energy depend on its thickness. So its figures are unreliable, and none is given as a value."], "on_the_method": {"known_error": "None applies, since it gives no value."}}, "run_times": {"this_property": ["The learned potential PET-OMat, first guess at the structure, which DFT may not use (18 atoms): 12 s on 4 vCPUs (AMD EPYC).", "The learned potential PET-OMat, screening and relaxations of candidate slabs, 3 runs (at most 128 atoms): from 1.9 min (1 face) to 11 min (14 faces) on 16 vCPUs (AMD EPYC), summing to 15 min.", "r²SCAN+rVV10 single point, 18 runs: from 11 s (36 atoms, 18 k-points) to 7.9 min (108 atoms, 20 k-points, cell with vacuum) on 16 vCPUs (AMD EPYC), summing to 24 min.", "r²SCAN+rVV10 single point, 2 runs (18 atoms): 19 s (3×3×3 k-mesh) and 21 s (24 k-points) on 4 vCPUs (AMD EPYC).", "r²SCAN+rVV10 relaxation in a fixed cell, 6 runs (cell with vacuum): from 29 s (36 atoms, 4 k-points, 7 steps) to 72 s (108 atoms, 2 k-points, 5 steps) on 16 vCPUs (AMD EPYC), summing to 4.5 min.", "r²SCAN+rVV10 single point with band energies, 3 runs (cell with vacuum): from 1.7 min (54 atoms, 9 k-points, bands at 20 k-points) to 5.2 min (108 atoms, 6 k-points, bands at 17 k-points) on 16 vCPUs (AMD EPYC), summing to 8.8 min.", "r²SCAN+rVV10 single point with band energies, 2 runs (18 atoms, bands at 1 k-point): 17 s (12 k-points) and 19 s (18 k-points) on 4 vCPUs (AMD EPYC).", "HSE06 single point with band energies (18 atoms, 18 k-points, bands at 2 k-points): 22 s on 32 vCPUs (AMD EPYC).", "HSE06 single point, 3 runs (cell with vacuum): from 66 s (36 atoms, 4 k-points) to 2.5 min (72 atoms, 2 k-points) on 16 vCPUs (AMD EPYC), summing to 5.0 min.", "Together these used 16 vCPU-hours.", "These runs were for 5 cuts of its faces together."]}}